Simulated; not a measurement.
{"formula": "MgVRh2", "space_group": "P4/mmm", "property": "magnetic ground state among collinear orders", "method": {"name": "r²SCAN", "program": "our DFT code", "known_error": "On metals of V to Ni other than oxides and halides in our tests, it told rightly whether a magnet has a net moment or is an antiferromagnet in 82 of 96, made strong magnets' net moments 14% too large on average, and gave moments to 13 of 22 that have no magnetic order. Its competing phases and elements may have used any of our builds. Put on one zero, their energies agreed within 0.13 meV per atom in nine of ten, but about one magnetic run in fifty ended in another state."}, "notes": ["The moments are spins alone, and a site's is that within a sphere whose radius is about 0.4 of its atom's shortest bond.", "Plain r²SCAN's moments in the antiferromagnetic metals that we tested were about right where the measured ones are large, but 1 to 2 μB too high where those are about 2 μB or less. Plain r²SCAN also gives moments, small or large, to many metals that have no magnetic order."], "caution": "Some of these results are doubtful; see the notes after them.", "values": {"magnetic_order": "antiferromagnetic", "kind_of_order_is_decided_in_this_method": true, "net_moment_μB_per_formula_unit": 0.0, "site_moments_μB": {"V": [1.02, -1.02], "Rh": [0.12, -0.12, 0.0]}, "list_of_orders": [{"order": "parallel spins", "energy_meV_per_magnetic_atom": 0}, {"order": "spins opposed in none of the V–V pairs at 2.97 Å, none at 4.21 Å and all at 6.40 Å", "energy_meV_per_magnetic_atom": 5.0}, {"order": "the ground state's order (spins opposed in 1/4 of the V–V pairs at 2.97 Å, half at 4.21 Å and none at 6.40 Å)", "energy_meV_per_magnetic_atom": 23}, {"order": "spins opposed in half of the V–V pairs at 2.97 Å, half at 4.21 Å and all at 6.40 Å", "energy_meV_per_magnetic_atom": 43}, {"order": "spins opposed in all of the V–V pairs at 2.97 Å, none at 4.21 Å and all at 6.40 Å (0.4 μB on V)", "energy_meV_per_magnetic_atom": 102}]}, "structure": {"cell": {"a": 2.99, "c": 6.337}, "sites": [["Mg", "1a", 0, 0, 0], ["V", "1b", 0, 0, 0.5], ["Rh", "2h", 0.5, 0.5, 0.2646]], "relaxed_in": "r²SCAN", "starting_structure": "a calculated one from the Alexandria database"}, "ground_state": {"method": "r²SCAN", "program": "our DFT code", "energy_above_hull_meV_per_atom": 12}, "repeats": [{"of": "relaxation and ground state", "report": ["VASP relaxed MgVRh₂ again in r²SCAN, from our DFT code's structure but with its own starting spins, with VASP's own PAW files and energies of the elements. Our DFT code's values are in brackets.", "It has space group P4/mmm, with a = 2.990 Å (2.990 Å), c = 6.331 Å (6.337 Å), and no atom shifted by more than 0.003 Å within the cell.", "Formation energy: −0.521 eV per atom (−0.514).", "Volume: 14.15 Å³ per atom (14.16).", "Gap: 0.00 eV (0.00).", "Net moment: 0.00 μB per formula unit (0.00).", "Largest site moment: 1.02 μB (1.02).", "Magnetism: antiferromagnetic, with no net moment. Spins are opposed in 1/4 of the V–V pairs at 2.99 Å and in half at 4.23 Å. The spins form (100) layers 3.0 Å apart, two up and two down. The moments within atomic spheres, whose radii are about 0.4 of each atom's shortest bond and so grow with it, are V ±1.02; Rh ±0.12 and 0.00 μB.", "This is the lowest state found from nine collinear starts. On the structure to which parallel spins first relaxed, rougher runs with fewer k-points give the states these energies in meV per V, by the share of V–V pairs that are opposed: parallel, 0; none at 2.98 Å, none at 4.21 Å and all at 6.39 Å, +4.8; this order (1/4 at 2.98 Å, half at 4.21 Å and none at 6.39 Å), +22; half at 2.98 Å, half at 4.21 Å and all at 6.39 Å, +33; all at 2.98 Å, none at 4.21 Å and all at 6.39 Å (0.6 μB on V), +105. With each relaxed and with the full k-points, this state lies 6.5 meV per V below parallel spins. The list leaves out further states, from +55 up.", "Parallel spins gain 11.0 meV per V by a distortion that changes the crystal's symmetry, to which an opposed order led, and the comparison allows for that.", "This order strains the crystal by up to 0.3% and shifts atoms by up to 0.10 Å, which is averaged out in the structure above."], "run_times": {"this_calculation": ["VASP, r²SCAN single point, 10 runs (light settings): from 43 s (4 atoms, 72 k-points, spin-polarised) to 48 min (8 atoms, 288 k-points, spin-polarised) on 4 vCPUs, summing to 85 min.", "VASP, r²SCAN single point, 5 runs (spin-polarised): from 5.1 min (8 atoms, 400 k-points) to 17 min (16 atoms, 192 k-points, light settings) on 16 vCPUs (AMD EPYC), summing to 62 min.", "VASP, r²SCAN single point (16 atoms, 768 k-points, spin-polarised): 38 min on 32 vCPUs (AMD EPYC).", "The learned potential PET-OMat, finite-difference Hessian to precondition DFT's relaxation, 7 runs: from 8 s (4 atoms) to 10 s (16 atoms) on 4 vCPUs (AMD EPYC), summing to 63 s.", "VASP, r²SCAN relaxation, 6 runs (spin-polarised): from 7.3 min (4 atoms, 1,960 k-points, 3 steps) to 67 min (16 atoms, 96 k-points, 7 steps) on 16 vCPUs (AMD EPYC), summing to 2.4 h.", "VASP, r²SCAN relaxation, 2 runs (16 atoms, 768 k-points, spin-polarised, 3 steps): 88 to 91 min each on 32 vCPUs (AMD EPYC).", "VASP, r²SCAN single point with band energies (16 atoms, 768 k-points, bands at 128 k-points, spin-polarised): 61 min on 32 vCPUs (AMD EPYC).", "Together these used 209 vCPU-hours."]}}], "notes_on_the_results": {"notes": ["By their coarse meshes of k-points, the list's energies can be several meV off.", "Spins are opposed in 1/4 of the V–V pairs at 2.99 Å and in half at 4.23 Å. The spins form (100) layers 3.0 Å apart, two up and two down.", "This is the lowest state found from nine collinear starts. The list's distances and energies, per V, are from rougher runs with fewer k-points, on the structure to which parallel spins first relaxed. With the two compared states relaxed and with the full k-points, this state lies 6.9 meV per V below parallel spins. The list leaves out further states, from +59 up.", "Parallel spins gain 10.4 meV per V by a distortion that changes the crystal's symmetry, to which an opposed order led, and the comparison allows for that.", "In its magnetic order, a distortion strains the crystal by up to 0.3% and shifts atoms by up to 0.10 Å, which is averaged out in the structure that is given."]}}